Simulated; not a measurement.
{"formula": "RbCuAuBr6", "space_group": "P1", "property": "Bader charges", "method": {"name": "r²SCAN+U+rVV10 (U = 3 eV on Cu), with Bader's analysis of the density", "program": "our DFT code", "known_error": "In our tests on over 100 crystals, our DFT code's and VASP's mean charges of an element differed by 0.01 e in the median, and by about 0.3 e at most, in perchlorates, where our DFT code's match a calculation with all the electrons."}, "notes": ["Sites are numbered by element in the order of the structure's list, and are given only where an element's atoms differ by 0.05 e or more.", "A Bader charge is not an oxidation state: in a salt it's usually smaller, and in an alloy it also counts how the atoms share the space.", "Our own script averages the atoms' charges, and gives any maximum of the density on a bond between two like atoms of a non-metal or metalloid to those atoms.", "The values leave out spin–orbit coupling.", "The remaining notes are on the crystal's structure and ground state.", "In our tests on five chlorides and bromides, the gap in r²SCAN with a U was up to 1.5 eV too narrow.", "r²SCAN+U+rVV10 can choose the wrong magnetic order, or give one to a crystal that really has none.", "Where Cu is beyond divalent, the gap and the moments can be false: r²SCAN with a U gave both to LaCuO₃, whose films are paramagnetic metals (Wang et al., arXiv:2504.07369, 2025)."], "caution": "The crystal's structure or ground state is in some doubt; see the notes after the results.", "values": {"mean_charges_e": {"Rb": 0.87, "Cu": 0.75, "Au": 0.54, "Br": -0.36}, "charges_of_unlike_sites_e": {"Br1": -0.52, "Br2": -0.28, "Br3": -0.28, "Br4": -0.53, "Br5": -0.26, "Br6": -0.29}, "mean_basin_volumes_Å3": {"Rb": 29.5, "Cu": 15.1, "Au": 22.4, "Br": 35.4}}, "structure": {"cell": {"a": 5.914, "b": 6.236, "c": 8.275, "alpha": 92.13, "beta": 93.06, "gamma": 111.51}, "sites": [["Rb", "1a", 0, 0, 0], ["Cu", "1a", 0.7675, 0.4513, 0.2463], ["Au", "1a", 0.4308, 0.5237, 0.5668], ["Br", "1a", 0.1794, 0.5965, 0.1866], ["Br", "1a", 0.4293, 0.1924, 0.3863], ["Br", "1a", 0.4595, 0.8498, 0.7489], ["Br", "1a", 0.6073, 0.329, -0.0223], ["Br", "1a", 0.8257, 0.7471, 0.4597], ["Br", "1a", 1.0349, 0.3047, 0.6595]], "relaxed_in": "r²SCAN+U+rVV10 (U = 3 eV on Cu)", "starting_structure": "a calculated one from the Alexandria database"}, "ground_state": {"method": "r²SCAN+U+rVV10", "program": "our DFT code", "energy_above_hull_meV_per_atom": 72, "magnetic_order": "ferromagnetic", "kind_of_order_is_decided_in_this_method": false}, "notes_on_the_results": {"notes": ["The remaining notes are on the crystal's structure and ground state.", "The crystal's relaxation moved far from the starting structure.", "The magnetic order is undecided, since the lowest states are too close to rank with confidence.", "The gap depends on the order: in r²SCAN+U+rVV10 and on the same k-points, another state, with opposed spins and no net moment, has a gap that is 0.07 eV wider."]}, "run_times": {"this_property": ["Our DFT code, r²SCAN+U+rVV10 single point with Bader charges (9 atoms, 168 k-points, spin-polarised): 94 s on 16 vCPUs (Intel Xeon)."]}}